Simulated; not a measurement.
{"formula": "Li2AcAlO4", "space_group": "I-42m", "property": "refractive index and optical absorption", "method": {"name": "r²SCAN with spin–orbit coupling, by independent particles, with the shift that would give HSE06's gap without the coupling, and without excitons, local fields or phonons", "program": "dft", "known_error": "In our tests it missed 15 measured gaps of compounds of Tl, Pb or Bi by 0.4 eV on average, mostly too low, and eight refractive indices were 4% too high."}, "notes": ["Each transition is smeared by 0.1 eV, which limits how well an onset is placed.", "The remaining notes are on the crystal's structure and ground state.", "The gap in r²SCAN is typically 20 to 30% too narrow, by our tests.", "With spin–orbit coupling a gap in r²SCAN is usually too narrow, so it needn't be nearer the real one than the gap without."], "structure": {"cell": {"a": 5.287, "c": 6.823}, "sites": [["Li", "4d", 0, 0.5, 0.25], ["Al", "2a", 0, 0, 0], ["Ac", "2b", 0, 0, 0.5], ["O", "8i", 0.1932, 0.1932, 0.1514]], "relaxed_in": "r²SCAN", "starting_structure": "a calculated one from the Alexandria database"}, "values": {"refractive_index_at_long_wavelengths": 1.8, "electronic_permittivity": 3.25, "refractive_index_at_589_nm": 1.83, "refractive_index_at_589_nm_by_polarisation": {"across c": 1.82, "along c": 1.85}, "birefringence_at_long_wavelengths": 0.032, "birefringence_at_589_nm": 0.034, "abbe_number": 52, "onset_of_direct_absorption_at_1_per_μm_eV": 5.92, "onset_above_band_gap_eV": 0.25, "onset_of_direct_absorption_at_10_per_μm_eV": 6.91, "direct_absorption_at_589_nm_per_μm": 0, "efficiency_of_an_ideal_solar_cell_0.5_μm_thick_by_direct_absorption_percent": 0.0}, "ground_state": {"method": "r²SCAN", "program": "dft", "energy_above_hull_meV_per_atom": 26, "magnetic_order": "none"}, "notes_on_the_results": {"notes": ["Every transition is moved up by 0.91 eV, which without the coupling would make the least direct gap 5.94 eV, as in HSE06. The coupling narrows r²SCAN's least direct gap by 0.26 eV, to 4.76 eV, which the shift makes 5.68 eV. It narrows r²SCAN's band gap by 0.21 eV, and the same change turns the 5.88 eV in HSE06 into 5.67 eV.", "The polarisations' onsets lie close together: their spread, from where one reaches 1 per μm to where all do, is 0.05 eV.", "Up to 13 eV, the mean ε₂, smoothed by 0.1 eV, has peaks of 5.5 at 9.4 eV and 5.4 at 10.3 eV.", "Without the coupling, by the same functional and shift, absorption would reach 1 per μm at 6.03 eV, which is 0.15 eV above its band gap of 5.88 eV; the spread between polarisations would be 0.11 eV; the index at 589 nm would be 1.83; the Abbe number would be 51.9; a film's efficiency would be 0.0%.", "The onsets share the error of HSE06's gap. In our tests on crystals other than halides to which it gave 4 to 6 eV, HSE06 missed 14 measured band gaps by 0.4 eV on average, nearly always too narrow, and 28 edges of absorption by as much, either way."]}, "run_times": {"this_property": ["r²SCAN single point (8 atoms, 5×5×5 k-mesh): 6 s on 4 vCPUs (Intel Xeon).", "HSE06 single point with band energies (8 atoms, 75 k-points, bands at 3 k-points): 17 s on 16 vCPUs (Intel Xeon).", "r²SCAN+SOC single point with band energies (8 atoms, 5×5×5 k-mesh, with a search for the band edges over many further k-points): 17 s on 16 vCPUs (Intel Xeon).", "r²SCAN+SOC single point with independent-particle optics (8 atoms, 6×6×6 k-mesh, 36×36×36 k-mesh for the optics, 70 empty bands): 18 min on 32 vCPUs (Intel Xeon).", "r²SCAN single point with independent-particle optics (8 atoms, 6×6×6 k-mesh, 36×36×36 k-mesh for the optics, 35 empty bands): 2.7 min on 16 vCPUs (AMD EPYC).", "r²SCAN single point with independent-particle optics (8 atoms, 192 k-points, 35 empty bands, k·p interpolation between the k-points): 2.4 min on 4 vCPUs (Intel Xeon).", "Together these used 10 vCPU-hours."]}}